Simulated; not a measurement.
{"formula": "PdPtGa4", "space_group": "P4/mmm", "property": "plasma frequency and Fermi velocity", "method": {"name": "r²SCAN", "program": "The DFT code and BoltzTraP2 26.3.1", "known_error": "In our tests on 28 metals, its plasma frequencies missed the measured ones by 13% in the median and were mostly too high, most of all in the magnets Fe and FeSn, at 1.7 and 2.6 times the measured."}, "notes": ["BoltzTraP2 interpolated the bands from 1224 irreducible k-points. The sums over the Fermi surface are at 300 K, without spin–orbit coupling. The plasma frequency is Drude's, unscreened. All electrons are taken to have one mean free path λ, which isn't calculated. Correlations that make electrons heavier are left out."], "structure": {"cell": {"a": 4.196, "c": 5.91}, "sites": [["Pd", "1a", 0, 0, 0], ["Pt", "1d", 0.5, 0.5, 0.5], ["Ga", "4i", 0, 0.5, 0.2486]], "relaxed_in": "r²SCAN", "starting_structure": "a calculated one from the Alexandria database"}, "values": {"plasma_frequency_eV": 8.16, "rms_fermi_velocity_1e5_m_per_s": 11.2, "resistivity_times_mean_free_path_1e-16_ohm_m2": 8.47, "lowest_plasma_frequency_eV": 7.95, "highest_plasma_frequency_eV": 8.27, "resistivity_times_mean_free_path_along_best_axis_1e-16_ohm_m2": 8.23, "resistivity_times_mean_free_path_along_worst_axis_1e-16_ohm_m2": 9.01}, "ground_state": {"method": "r²SCAN", "program": "dft", "energy_above_hull_meV_per_atom": 13, "magnetic_order": "none"}, "notes_on_the_results": {"notes": ["The plasma frequency is 8.27 eV in the ab plane and 7.95 along c, with a root mean square of 8.16. On their own k-mesh, these sums have 0.36 states per eV and atom at the Fermi level.", "The resistivity times λ is 8.23 × 10⁻¹⁶ Ω m² in the ab plane and 9.01 along c, with a harmonic mean of 8.47."]}, "run_times": {"this_property": ["r²SCAN single point with band energies, 5 runs (6 atoms, 490 k-points): from 11 s (bands at 84 k-points) to 27 s (bands at 320 k-points) on 4 vCPUs (AMD EPYC), summing to 92 s.", "r²SCAN single point with band energies, 2 runs (6 atoms, 490 k-points): 8 s (bands at 468 k-points) and 15 s (bands at 1,224 k-points) on 16 vCPUs (AMD EPYC).", "BoltzTraP2, band interpolation and Boltzmann transport, 4 runs (6 atoms, 6 bands): from 11 s (189 irreducible k-points) to 17 s (1,224 irreducible k-points) on 4 vCPUs (Intel Xeon), summing to 52 s.", "Together these used 16 vCPU-minutes."]}}